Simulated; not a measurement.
{"formula": "Ag3Au2Bi2", "space_group": "C2/m", "property": "optical response and colour of a metal", "method": {"name": "r²SCAN", "program": "dft", "known_error": "In our tests on 21 metals, its reflectance near 633 nm missed the measured one by 4 percentage points in the median, but by 19 to 28 in copper, TiN and AuAl₂, and in an earlier test by 38 in VN."}, "notes": ["The spectrum is that of independent particles, without local fields or spin–orbit coupling. The free electrons' damping isn't calculated, but taken as 0.1 eV. The transitions between bands are smeared by 0.1 eV, and their lifetimes, which would smooth peaks and dips, are left out.", "A reflectance is a flat surface's at normal incidence, and the colour is that of its mirror reflection in daylight. They and ε are means over polarisations. The film is free-standing and has that mean ε, and the sunlight is AM1.5G. The sphere is far smaller than the wavelength, and a value for a range is a mean over photon energy.", "r²SCAN puts the filled d bands of Ag and Au too high, so any transitions from them begin too low, in a true metal by some tenths of an eV.", "The lowest plasmon is taken as the first energy at which ε₁ rises through zero with an ε₂ under 2, or under 5 if that zero is sharp. The strongest peak of energy loss can lie far higher. Over 8 eV ε₁ often grazes zero, so the plasmon can be many eV wide, and another zero could have counted. Its energy hasn't been tested against measurement."], "values": {"unscreened_plasma_energy_of_free_electrons_eV": 4.76, "least_unscreened_plasma_energy_over_polarisations_eV": 4.35, "polarisation_of_plasmon_and_onset": "in the direction in which the crystal conducts best", "lowest_plasmon_eV": 10.23, "interband_onset_eV": null, "reflectance_percent": {"450 nm": 62, "550 nm": 65, "633 nm": 67, "650 nm": 68}, "permittivity_at_633_nm": {"ε1": -12, "ε2": 24}, "interband_ε2": {"0.5 eV": 96, "0.75 eV": 61, "1 eV": 46, "1.25 eV": 39, "1.5 eV": 34, "2 eV": 22, "3 eV": 12, "5 eV": 5.1}, "plasmonic_quality_−ε1/ε2_at_633_nm": 0.51, "colour_CIELAB": {"L*": 85, "a*": 0, "b*": 3, "C*": 3}, "sunlight_absorbed_by_an_opaque_piece_percent": 32, "daylight_through_a_10_nm_film_percent": 20, "width_of_hyperbolic_range_eV": 0.0, "absorption_of_a_small_sphere_in_water_um2_per_um3": {"400 to 700 nm": 14, "700 to 1350 nm": 3.8}, "mean_interband_ε2_from_800_to_2500_nm": 51}, "structure": {"cell": {"a": 10.499, "b": 4.279, "c": 7.168, "beta": 110.38}, "sites": [["Ag", "2a", 0, 0, 0], ["Ag", "4i", 0.1156, 0, 0.4322], ["Au", "4i", 0.3354, 0, 0.7987], ["Bi", "4i", 0.3723, 0, 0.2422]], "relaxed_in": "r²SCAN", "starting_structure": "a calculated one from the Alexandria database"}, "ground_state": {"method": "r²SCAN", "program": "dft", "energy_above_hull_meV_per_atom": 107, "magnetic_order": "none"}, "notes_on_the_results": {"notes": ["The free electrons' plasma energy is 4.76 eV (5.0 at 34° from a, 4.9 along b and 4.3 at 14° from c). The plasmon is given for light polarised in the direction in which the crystal conducts best. With the transitions between bands, the lowest plasmon lies at 10.23 eV, where that polarisation's ε₁ rises through zero and ε₂, with the free electrons' part, is 1.5.", "For light polarised in the direction in which the crystal conducts best, the ε₂ of the transitions between bands is already over 1 at 0.3 eV, the lowest energy that is looked at, so no onset is given. A clear window, in which it stays under 1 just above the plasmon, is looked for only where the plasmon lies under 5 eV.", "At 633 nm, depending on the polarisation, the reflectance runs from 62 to 71%, a contrast of 10 points by the unrounded values.", "The absorption of a small sphere of it in water has no strong, clear peak between 0.5 and 5 eV, but rises to 105 μm² per μm³ by 5 eV. The sphere's plasmon needs ε₁ near −3.5 and a small ε₂."]}, "run_times": {"this_property": ["r²SCAN single point with independent-particle optics (7 atoms, 450 k-points, 108 bands, k·p interpolation between the k-points): 2.2 min on 4 vCPUs (AMD EPYC)."]}}